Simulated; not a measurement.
{"formula": "Sc6GaAs2", "space_group": "P-62m", "property": "magnetic ordering temperature, exchange couplings and magnons", "method": {"name": "r²SCAN linear response, with a classical Monte Carlo", "program": "The DFT code and UppASD 6.0.2"}, "notes": ["The spins are turned slightly, with all the electrons free to relax, and the energy is mapped on E = −Σ J e·e over pairs of unit vectors, so a positive J favours parallel spins.", "The Curie–Weiss temperature is much rougher than an ordering temperature, and can have the wrong sign where couplings compete.", "A coupling's neighbours are the number of such pairs that an atom of its first site has, on average.", "An element's sites are numbered as they come in the structure.", "The remaining notes are on the crystal's structure and ground state.", "r²SCAN can give a metal moments that are too large, or that the real one lacks, and can choose the wrong order."], "caution": "Some of these results are doubtful; see the notes after them.", "structure": {"cell": {"a": 7.283, "c": 4.045}, "sites": [["Sc", "3f", 0.4126, 0, 0], ["Sc", "3g", 0.7493, 0, 0.5], ["Ga", "1a", 0, 0, 0], ["As", "2d", "1/3", "2/3", 0.5]], "relaxed_in": "r²SCAN", "starting_structure": "a calculated one from the Alexandria database"}, "values": {"curie_temperature_K": 644, "mean_field_temperature_K": 949, "curie_weiss_temperature_K": 913, "model_keeps_the_order": true, "magnon_bandwidth_meV": 1020, "spin_wave_stiffness_meV_Å2": 585, "exchange_stiffness_pJ_per_m": 7.6, "mean_spins_with_what_they_induce_μB": {"Sc1": 1.11, "Sc2": 0.91}, "chief_couplings": [{"pair": "Sc2–Sc2", "distance_Å": 3.16, "neighbours": 2, "J_meV": 17.7}, {"pair": "Sc2–Sc2", "distance_Å": 4.05, "neighbours": 2, "J_meV": -3.8}, {"pair": "Sc1–Sc2", "distance_Å": 3.18, "neighbours": 2, "J_meV": 36.7}, {"pair": "Sc1–Sc2", "distance_Å": 3.31, "neighbours": 4, "J_meV": 40.1}, {"pair": "Sc1–Sc2", "distance_Å": 5.24, "neighbours": 2, "J_meV": 7.8}, {"pair": "Sc1–Sc2", "distance_Å": 5.37, "neighbours": 4, "J_meV": 6.0}, {"pair": "Sc1–Sc1", "distance_Å": 3.8, "neighbours": 4, "J_meV": 8.3}, {"pair": "Sc1–Sc1", "distance_Å": 4.05, "neighbours": 2, "J_meV": -5.1}, {"pair": "Sc1–Sc1", "distance_Å": 5.21, "neighbours": 2, "J_meV": -11.2}]}, "ground_state": {"method": "r²SCAN", "program": "dft", "energy_above_hull_meV_per_atom": 21, "magnetic_order": "ferromagnetic"}, "notes_on_the_results": {"notes": ["In this calculation it is a metal. The moments on Ga (0.12 μB) and As (0.18 μB) count as induced, and not as spins. Induced moments are by Hirshfeld's partitioning.", "All of one atom's couplings add up to: Sc1 +224, Sc2 +265 meV. The model fades them out between 12 and 24 Å, and each sum is of the faded ones, though the chief couplings are given whole. Couplings that aren't listed change these sums markedly.", "In the model this order is stable against every small turn, so no spiral, canting or other order lies lower.", "Moments this small change their size as they turn, which the model leaves out, so the temperatures may be wrong by a factor of two or more. Couplings that oppose this order cancel 32% of those that favour it. The Monte Carlo's figure is sensitive to errors in that share.", "The magnons are from linear spin-wave theory without anisotropy. Their stiffness is the geometric mean of three principal values that run from 470 to 650 meV Å². The higher magnons would be broadened by the electrons' spin flips. The model holds these small moments at a fixed size, so its magnons may be far off.", "The response is on a k-mesh of 588 points, with a smearing of 0.1 eV.", "A metal's distant couplings converge slowly. In our test on 142 metals of up to 16 atoms, by the force theorem, a k-mesh 1.5 times as fine, with the couplings faded out by 36 Å, changed the mean-field temperature by a median 1%. It changed those stiffnesses and magnon speeds that we would give as values by a median 3%, and one in ten by over 14%, and it reversed the order's stability against small turns in 9 of the metals."]}, "run_times": {"this_property": ["r²SCAN single point (9 atoms, 112 k-points, spin-polarised, light settings): 15 s on 4 vCPUs (Intel Xeon).", "r²SCAN single point with exchange couplings (9 atoms, 588 k-points, spin-polarised): 6.2 min on 16 vCPUs (Intel Xeon).", "UppASD, classical Heisenberg Monte Carlo temperature scan with the model's ground state and spin waves (6 spins and 5,616 couplings per cell, supercells of some thousands of spins): 5.9 min on 4 vCPUs (AMD EPYC).", "Together these used 2.1 vCPU-hours."]}}